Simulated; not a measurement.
{"formula": "PdBiSb", "space_group": "Pmn2_1", "property": "plasma frequency and Fermi velocity", "method": {"name": "r²SCAN+rVV10", "program": "The DFT code and BoltzTraP2 26.3.1", "known_error": "In our tests on 28 metals, its plasma frequencies missed the measured ones by 13% in the median and were mostly too high, most of all in the magnets Fe and FeSn, at 1.7 and 2.6 times the measured."}, "notes": ["BoltzTraP2 interpolated the bands from 1536 irreducible k-points. The sums over the Fermi surface are at 300 K, without spin–orbit coupling. The plasma frequency is Drude's, unscreened. All electrons are taken to have one mean free path λ, which isn't calculated. Correlations that make electrons heavier are left out."], "values": {"plasma_frequency_eV": 5.06, "rms_fermi_velocity_1e5_m_per_s": 7.69, "resistivity_times_mean_free_path_1e-16_ohm_m2": 15.3, "lowest_plasma_frequency_eV": 4.72, "highest_plasma_frequency_eV": 5.36, "resistivity_times_mean_free_path_along_best_axis_1e-16_ohm_m2": 13.6, "resistivity_times_mean_free_path_along_worst_axis_1e-16_ohm_m2": 17.6}, "structure": {"cell": {"a": 4.098, "b": 5.436, "c": 6.723}, "sites": [["Pd", "2a", 0, 0.2328, 0], ["Bi", "2a", 0, 0.4639, 0.3644], ["Sb", "2a", 0, 0.0363, 0.6398]], "relaxed_in": "r²SCAN+rVV10", "starting_structure": "a calculated one from the Alexandria database"}, "ground_state": {"method": "r²SCAN+rVV10", "program": "dft", "energy_above_hull_meV_per_atom": 17, "magnetic_order": "none"}, "notes_on_the_results": {"notes": ["The plasma frequency is 5.36 eV along a, 5.08 along b and 4.72 along c, with a root mean square of 5.06. On their own k-mesh, these sums have 0.41 states per eV and atom at the Fermi level.", "The resistivity times λ is 13.6 × 10⁻¹⁶ Ω m² along a, 15.3 along b and 17.6 along c, with a harmonic mean of 15.3."]}, "run_times": {"this_property": ["r²SCAN+rVV10 single point with band energies (6 atoms, 280 k-points, bands at 96 k-points): 36 s on 4 vCPUs (Intel Xeon).", "r²SCAN+rVV10 single point with band energies, 6 runs (6 atoms, 280 k-points): from 15 s (bands at 236 k-points) to 50 s (bands at 1,536 k-points) on 16 vCPUs (Intel Xeon), summing to 2.7 min.", "BoltzTraP2, band interpolation and Boltzmann transport, 4 runs (6 atoms, 6 bands): from 7 s (96 irreducible k-points) to 14 s (1,536 irreducible k-points) on 4 vCPUs (AMD EPYC), summing to 36 s.", "Together these used 47 vCPU-minutes."]}}